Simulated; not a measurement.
{"formula": "In0.875Co0.125Sb", "space_group": "F-43m", "property": "random alloy", "of": {"alloy": "In1-xCoxSb", "x": 0.125}, "method": {"name": "r²SCAN+rVV10 on a special quasirandom cell of 64 atoms, at 0 K and without the entropy of mixing", "program": "The DFT code, and icet 4.0 for the arrangement", "known_error": "We have no test on such alloys, and in our tests on eight alloys of two metals, the mixing energy missed the measured or fitted one by 17 meV per atom on average, and by 48 in Cu–Au."}, "notes": ["The cell's spins were started in the antiferromagnetic order that was found for CoSb. No other start was tried, so a lower state may exist, and a real alloy's spins may be disordered. The mixing energy is taken from each end member's own lowest state, which for InSb has no moments.", "In our tests on metals, r²SCAN made strong magnets' moments 14% too large on average, and gave moments to many that have no magnetic order, which can also shift a mixing energy.", "Without a U, r²SCAN's gap in a compound with moments on an open d shell can be several times too narrow, or missing.", "The cell holds only 4 Co atoms, so it is a rough stand-in for a random alloy.", "The distances are means over each shared site's 4 nearest atoms.", "Our list of phases has no other structure of this formula, so none was compared.", "r²SCAN puts the magnetic metals Cr, Fe and Co too low in energy beside many of their compounds, so one that has been made can seem unstable, most of all where that element is among its competing phases. In our tests, the formation energies of CoSb, Co₂P, Zr₂Co, HfCo₂, FeGe, FeSi and Cr₃Si lay about 0.1 to 0.2 eV per atom above measured ones, but those of Pt's alloys with Cr or Fe (CrPt₃, FePt, FePt₃ and Fe₃Pt) lay about as far below."], "caution": "Some of these results are doubtful; see the notes after them.", "values": {"mixing_energy_meV_per_atom": 14.6, "interaction_parameter_eV_per_shared_site": 0.267, "formation_energy_eV_per_atom": -0.092, "net_spin_moment_μB_per_atom": null, "mean_sizes_of_spin_moments_in_atomic_spheres_μB": {"Co": 1.98}, "density_g_per_cm3": 5.74, "volume_Å3_per_atom": 33.2, "volume_above_vegards_law_percent": 0.4, "mean_nearest_neighbour_distances_Å": {"In–Sb": 2.82, "Co–Sb": 2.55}}, "structure": {"cell": {"a": 6.428}, "sites": [[{"In": 0.875, "Co": 0.125}, "4a", 0, 0, 0], ["Sb", "4c", 0.25, 0.25, 0.25]], "relaxed_in": "r²SCAN+rVV10", "starting_structure": "one between the relaxed InSb and CoSb, both begun in the structure of InSb, which is a measured one from the Crystallography Open Database"}, "ground_state": {"method": "r²SCAN+rVV10", "program": "dft", "energy_above_hull_meV_per_atom": 97}, "notes_on_the_results": {"notes": ["The cell has no gap in r²SCAN+rVV10, so HSE06 wasn't run.", "By a learned potential, CoSb would distort in this structure and gain 291 meV per atom. Its energy and volume leave that out, while the alloy's cell was free to distort, so the mixing energy may be too low, and the departure from Vegard's law may be the distortion's.", "Among measured and predicted phases the hull is of InSb (F-43m), CoSb3 (Im-3) and Co, and lies 82 meV per atom below the end members in this structure, from which the mixing energy is taken.", "The mixing energy takes the end members on their usual meshes, and would be 16.5 meV per atom with them on the cell's own k-points. In our tests on small cells of metals, the k-points left errors of up to 4 meV per atom in the mixing energy.", "The cell's net moment of 0.06 μB per atom doesn't count as a value, since it depends on how this one arrangement shares the atoms between the two directions of spin.", "The structure is the supercell's average, in InSb's symmetry, and the atoms lie up to 0.35 Å from its sites. A learned potential took the relaxation's first steps, and DFT finished it.", "The formation energy is relative to ferromagnetic fcc Co (lower in r²SCAN+rVV10 than its usual form), fcc In and rhombohedral Sb."]}, "run_times": {"this_property": ["r²SCAN+rVV10 single point, 18 runs: from 2 s (2 atoms, 6×6×6 k-mesh, light settings) to 1.9 min (4 atoms, 1,024 k-points, spin-polarised) on 4 vCPUs, summing to 6.0 min.", "r²SCAN+rVV10 single point, 3 runs (8 atoms, 432 k-points, spin-polarised, light settings): 15 to 38 s each on 16 vCPUs (AMD EPYC), summing to 74 s.", "r²SCAN+rVV10 single point (64 atoms, 4×4×4 k-mesh, spin-polarised): 26 min on 32 vCPUs (AMD EPYC).", "r²SCAN+rVV10 relaxation, 4 runs (2 atoms): from 19 s (11×11×11 k-mesh, 4 steps) to 29 s (2,000 k-points, spin-polarised, 4 steps) on 4 vCPUs, summing to 93 s.", "r²SCAN+rVV10 relaxation, 5 runs (spin-polarised): from 31 s (4 atoms, 400 k-points, 3 steps) to 3.0 min (4 atoms, 2,916 k-points, 7 steps) on 16 vCPUs (AMD EPYC), summing to 7.0 min.", "r²SCAN+rVV10 relaxation (64 atoms, 3×3×3 k-mesh, spin-polarised, 3 steps): 50 min on 32 vCPUs (AMD EPYC).", "r²SCAN+rVV10 single point with band energies, 3 runs (2 atoms, 7×7×7 k-mesh): from 3 s (bands at 2 k-points) to 4 s (bands at 72 k-points) on 4 vCPUs (Intel Xeon), summing to 10 s.", "r²SCAN+rVV10 single point with band energies (4 atoms, 2,916 k-points, bands at 266 k-points, spin-polarised): 50 s on 16 vCPUs (AMD EPYC).", "r²SCAN+rVV10+SOC single point with band energies (2 atoms, 6×6×6 k-mesh, bands at 7 k-points): 20 s on 4 vCPUs (Intel Xeon).", "The learned potential PET-OMat, first guess at the structure, which DFT may not use (2 atoms): 9 s on 4 vCPUs (AMD EPYC).", "The learned potential PET-OMat, relaxations of the shaken end members, with the choice of their supercell (64 atoms): 1.9 min on 4 vCPUs (AMD EPYC).", "icet and the learned potential PET-OMat, search for a special quasirandom structure, and its relaxation to start DFT from (64 atoms): 31 s on 4 vCPUs (AMD EPYC).", "r²SCAN+rVV10 relaxation, unconverged (64 atoms, 3×3×3 k-mesh, spin-polarised, 6 steps): 1.9 h on 32 vCPUs (AMD EPYC).", "Together these used 104 vCPU-hours.", "Of these, the runs added for a random alloy's supercell (methods run: r²SCAN+rVV10, a learned potential) used 103 vCPU-hours.", "A calculation may also rest on runs that weren't added for it.", "Its runs, timed or not, include those on its pure end members."]}}